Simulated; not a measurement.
{"formula": "Sr7Mn4O12", "space_group": "P2_1/c", "property": "surface energy and band edges", "of": {"face": "(0 1 0)", "termination": "O, with O at 0.13 Å, SrMn at 0.62 Å and O at 0.74 Å beneath it as cut"}, "method": {"name": "r²SCAN+U (U = 1.7 eV on Mn) on a slab", "program": "dft", "known_error": "Magnets with a gap are untested, and on ten faces of other crystals ionisation energies were on average 0.8 eV too low in r²SCAN and 0.4 eV off in HSE06, and up to 1.7 and 1.1 too low. No slab in those tests had a U."}, "notes": ["The slab was started in the crystal's magnetic order, and no other was tried at the face.", "The band edges are the crystal's own, and leave out the face's states in the gap.", "The moments are sizes, for each element's outermost atoms, however deep those lie. Each is within a sphere whose radius is about 0.4 of its atom's shortest bond, so a change in that bond at the face changes the value by that alone.", "The cut parts a slightly buckled plane of atoms, and a face that ends in the whole plane can have very different values.", "The cut breaks 20.1 Sr–O (2.43 to 2.88 Å) and 8.6 Mn–O (1.89 to 2.16 Å) bonds per nm², for the two new faces together.", "The slab is bare and stoichiometric. A learned potential (PET-OMat) chose its cut and starting positions, from which r²SCAN+U relaxed it, with its middle held. A reconstruction may have been missed.", "The remaining notes are on the crystal's structure and ground state.", "In our tests on oxides, the gap in r²SCAN with a U missed measured ones by 0.5 eV on average, and was about as often too wide as too narrow.", "r²SCAN+U can choose the wrong magnetic order, or give one to a crystal that really has none."], "caution": "Some of these results are doubtful; see the notes after them.", "structure": {"cell": {"a": 6.957, "b": 9.649, "c": 10.038, "beta": 93.45}, "sites": [["Sr", "2a", 0, 0, 0], ["Sr", "4e", 0.1646, 0.1498, 0.2894], ["Sr", "4e", 0.3529, 0.0105, 0.6713], ["Sr", "4e", 0.5008, 0.6824, 0.4686], ["Mn", "4e", 0.07, 0.6581, 0.9344], ["Mn", "4e", 0.2631, 0.6753, 0.727], ["O", "4e", 0.0038, 0.6023, 0.738], ["O", "4e", 0.1723, 0.2293, 0.5299], ["O", "4e", 0.1792, 0.6664, 0.3295], ["O", "4e", 0.3245, 0.5772, 0.9272], ["O", "4e", 0.3362, 0.5223, 0.6239], ["O", "4e", 0.4925, 0.2429, 0.2875]], "relaxed_in": "r²SCAN+U (U = 1.7 eV on Mn)", "starting_structure": "a measured one from the Crystallography Open Database", "slab": {"atoms": 138, "thickness_A": 28.9, "surface_cell": {"a": 6.96, "b": 10.04, "gamma": 86.6}}}, "values": {"surface_energy_J_per_m2": 1.75, "ionisation_energy_eV": 3.97, "electron_affinity_eV": 1.77, "gap_at_face_eV": 0.58, "filled_surface_states_above_valence_top_eV": 0.1, "empty_surface_states_below_conduction_bottom_eV": 1.52, "tensile_surface_stress_averaged_over_directions_N_per_m": -1.3, "outer_atoms_move_out_from_slab_middle_A": {"O": -0.06}, "moment_within_spheres_of_topmost_atoms_μB": {"Mn": 3.51}, "their_moment_within_spheres_in_the_crystal_μB": {"Mn": 3.13}}, "ground_state": {"method": "r²SCAN+U", "program": "dft", "energy_above_hull_meV_per_atom": 31, "magnetic_order": "antiferromagnetic"}, "notes_on_the_results": {"notes": ["Relaxing moves O atoms by up to 1.4 Å, so the values are of a face that has rearranged, and may no longer end as it was cut.", "A calculation of the band edges in HSE06 failed.", "In the slab's middle, the orbitals that have a U started from the crystal's own filling. Near its faces they went on from a thinner slab's, which had started from that too. The free atoms were slightly shaken. Some or all of the outer Mn ions ended in another filling than the crystal's. The outer ions' other fillings weren't searched, and one may lie lower.", "Another cut of this face, which the learned potential puts about as low or lower, wasn't calculated to the end or failed a check."]}, "run_times": {"this_property": ["The learned potential PET-OMat, first guess at the structure, which DFT may not use (46 atoms): 10 s on 4 vCPUs (Intel Xeon).", "The learned potential PET-OMat, screening and relaxations of candidate slabs, 4 runs: from 2.2 min (at most 96 atoms, 1 face) to 14 min (at most 200 atoms, 6 faces) on 16 vCPUs (AMD EPYC), summing to 26 min.", "r²SCAN+U single point, 21 runs (spin-polarised): from 28 s (46 atoms, 18 k-points) to 12 min (138 atoms, 15 k-points, cell with vacuum) on 16 vCPUs (AMD EPYC), summing to 99 min.", "r²SCAN+U single point, 4 runs (138 atoms, 48 k-points, spin-polarised, cell with vacuum): 23 to 49 min each on 32 vCPUs, summing to 2.1 h.", "r²SCAN+U relaxation in a fixed cell, 12 runs (spin-polarised): from 77 s (46 atoms, 18 k-points, 5 steps) to 23 min (92 atoms, 6 k-points, cell with vacuum, 29 steps) on 16 vCPUs (AMD EPYC), summing to 94 min.", "r²SCAN+U single point with band energies, 4 runs (spin-polarised): from 26 s (46 atoms, 12 k-points, bands at 1 k-point) to 19 min (138 atoms, 15 k-points, bands at 17 k-points, cell with vacuum) on 16 vCPUs (AMD EPYC), summing to 52 min.", "HSE06 single point with band energies (46 atoms, 12 k-points, bands at 2 k-points, spin-polarised): 1.9 min on 32 vCPUs (AMD EPYC).", "HSE06 single point (92 atoms, 2 k-points, spin-polarised, cell with vacuum): 73 min on 32 vCPUs (AMD EPYC).", "HSE06 single point, unfinished (92 atoms, 6 k-points, spin-polarised, cell with vacuum): 20 h on 32 vCPUs (AMD EPYC).", "Together these used 820 vCPU-hours.", "These runs were for 7 cuts of its faces together."]}}